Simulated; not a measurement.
{"formula": "SiO2", "space_group": "Cm", "property": "large polarons", "method": {"name": "r²SCAN, by Fröhlich's model and Feynman's solution of it, from the band masses, the Born charges and the vibrations at Γ", "program": "dft", "known_error": "In our tests on six simple semiconductors and halides, the electrons' coupling lay within 20% of the value that follows from measurements in five (listed by Devreese, arXiv:cond-mat/0004497) and was half of it in CuCl (whose measured phonon we took from memory), and holes, edges of d or f bands and compounds of Pb, Bi or Po weren't tested."}, "notes": ["Masses are in electron masses, at the polar phonons' energy from each band edge, and α is the Fröhlich coupling. The model leaves out short-range forces, which can trap a carrier whatever its α.", "Here k is in the reciprocal vectors of the cell that is given.", "The remaining notes are on the crystal's structure and ground state.", "A real form can lie above another if it is made at high pressure or temperature. DFT can also misrank two forms, as r²SCAN puts rutile above anatase, and hcp Co above bcc.", "The gap in r²SCAN is typically 20 to 30% too narrow, by our tests."], "caution": "Some of these results are doubtful; see the notes after them.", "structure": {"cell": {"a": 10.437, "b": 15.082, "c": 8.926, "beta": 105.6}, "sites": [["Si", "4b", 0, 0.1022, 0], ["Si", "4b", 0.0474, 0.2563, 0.7947], ["Si", "4b", 0.0985, 0.102, 0.3596], ["Si", "4b", 0.2077, 0.3975, 0.0193], ["Si", "4b", 0.2513, 0.2448, 0.5845], ["Si", "4b", 0.3054, 0.398, 0.3781], ["O", "2a", 0.0327, 0, 0.9714], ["O", "2a", 0.1469, 0, 0.3822], ["O", "2a", 0.6618, 0, -0.0016], ["O", "2a", 0.7705, 0, 0.4044], ["O", "4b", 0.0576, 0.1632, 0.8862], ["O", "4b", 0.069, 0.1291, 0.1785], ["O", "4b", 0.091, 0.3364, 0.9174], ["O", "4b", 0.1439, 0.2516, 0.6827], ["O", "4b", 0.2134, 0.1645, 0.4612], ["O", "4b", 0.237, 0.3696, 0.2001], ["O", "4b", 0.2494, 0.3373, 0.4934], ["O", "4b", 0.3407, 0.3839, 0.9617], ["O", "4b", 0.3968, 0.2254, 0.6964], ["O", "4b", 0.4649, 0.3856, 0.4165]], "relaxed_in": "r²SCAN", "starting_structure": "a measured one from the Crystallography Open Database"}, "values": {"electron_frohlich_coupling": 2.15, "electron_polaron_binding_meV": 216, "electron_polaron_mass_m_e": 1.0, "hole_frohlich_coupling": 31.9, "hole_polaron_binding_meV": null, "hole_polaron_mass_m_e": null, "mean_longitudinal_polar_phonon_meV": 98}, "ground_state": {"method": "r²SCAN", "program": "dft", "energy_above_hull_meV_per_atom": 21, "magnetic_order": "none"}, "notes_on_the_results": {"notes": ["ε∞ is 1.87 and ε₀ is 3.12, and 1/ε∞ − 1/ε₀, as a mean over directions, is 0.213. The longitudinal polar modes that screen most lie between 56 and 154 meV.", "Electrons, at Γ: the conductivity mass is 0.68, and α uses ⟨√m⟩² = 0.68. Summed over the polar modes, α is 2.15, and with a mean phonon of 98 meV the length √(ħ/2mω) is 7.6 Å. The polaron is bound by 216 meV, and its mass is 1.0.", "Holes, at the zone-boundary point k = (0, 0, 0.5): the conductivity mass is 170, and α uses ⟨√m⟩² = 150, over 2 bands. Summed over the polar modes, α is 31.89, and with a mean phonon of 97 meV the length √(ħ/2mω) is 0.5 Å. The polaron is bound by 10800 meV, and its mass is 8200000. With the band's anisotropy, the coupling is taken to add to the polaron's mass as α = 39.43 would in a round band. The bands' mixing, which is left out, would make the polaron heavier. By direction and band, the masses run from about 1.4 to 440 or more, so one mass stands for them only roughly. The polaron's binding and mass count as no value, since so strongly coupled a carrier may well trap itself and hop, which a large polaron's model doesn't describe.", "The lowest vibration at Γ, at 23 cm⁻¹, is too near zero to tell whether the crystal would distort.", "The remaining notes are on the crystal's structure and ground state.", "The crystal's relaxation moved far from the starting structure.", "The crystal lies 21 meV per atom above another structure of this formula, a measured one (COD 9005017) in space group P3_221."]}, "run_times": {"this_property": ["r²SCAN DFPT Γ-point phonons, permittivity and Born charges with their ground state (36 atoms, 18 k-points, further k-points of its own for the field's response): 8 s on one H100 GPU.", "r²SCAN single point with band energies, 2 runs (36 atoms, 18 k-points, bands at 105 k-points): 2.0 to 2.1 min each on 16 vCPUs (Intel Xeon).", "Together these used 66 vCPU-minutes and 8 s of an H100."]}}